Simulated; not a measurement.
{"formula": "FeNi4Al5", "space_group": "P4/mmm", "property": "plasma frequency and Fermi velocity", "method": {"name": "r²SCAN", "program": "The DFT code and BoltzTraP2 26.3.1", "known_error": "In our tests on 28 metals, its plasma frequencies missed the measured ones by 13% in the median and were mostly too high, most of all in the magnets Fe and FeSn, at 1.7 and 2.6 times the measured."}, "notes": ["BoltzTraP2 interpolated the bands from 7360 irreducible k-points. The sums over the Fermi surface are at 300 K, without spin–orbit coupling, averaged over magnetic domains. The plasma frequency is Drude's, unscreened. All electrons are taken to have one mean free path λ, which isn't calculated. Correlations that make electrons heavier are left out.", "These are the figures of the magnetic order that is given, and can change much with that order.", "The remaining notes are on the crystal's structure and ground state.", "r²SCAN puts the magnetic metals Cr, Fe and Co too low in energy beside many of their compounds, so one that has been made can seem unstable, most of all where that element is among its competing phases.", "r²SCAN can give a metal moments that are too large, or that the real one lacks, and can choose the wrong order."], "caution": "The crystal's structure or ground state is in some doubt; see the notes after the results.", "structure": {"cell": {"a": 2.851, "c": 14.664}, "sites": [["Fe", "1a", 0, 0, 0], ["Ni", "2g", 0, 0, 0.2053], ["Ni", "2g", 0, 0, 0.4015], ["Al", "1d", 0.5, 0.5, 0.5], ["Al", "2h", 0.5, 0.5, 0.1067], ["Al", "2h", 0.5, 0.5, 0.3038]], "relaxed_in": "r²SCAN", "starting_structure": "a calculated one from the Alexandria database"}, "values": {"plasma_frequency_eV": 4.39, "rms_fermi_velocity_1e5_m_per_s": 4.67, "resistivity_times_mean_free_path_1e-16_ohm_m2": 12.9, "lowest_plasma_frequency_eV": 3.68, "highest_plasma_frequency_eV": 4.71, "resistivity_times_mean_free_path_along_best_axis_1e-16_ohm_m2": 11.4, "resistivity_times_mean_free_path_along_worst_axis_1e-16_ohm_m2": 17.6}, "ground_state": {"method": "r²SCAN", "program": "dft", "energy_above_hull_meV_per_atom": 23, "magnetic_order": "antiferromagnetic"}, "notes_on_the_results": {"notes": ["The plasma frequency is 4.71 eV in the ab plane and 3.68 along c, with a root mean square of 4.39. On their own k-mesh, these sums have 0.40 states per eV and atom at the Fermi level.", "The resistivity times λ is 11.4 × 10⁻¹⁶ Ω m² in the ab plane and 17.6 along c, with a harmonic mean of 12.9.", "The remaining notes are on the crystal's structure and ground state.", "In its magnetic order, a distortion strains the crystal by up to 1.4%, which is averaged out in the structure that is given."]}, "run_times": {"this_property": ["r²SCAN single point with band energies, 40 runs (20 atoms, 360 k-points, spin-polarised): from 25 s (bands at 70 k-points) to 2.0 min (bands at 320 k-points) on 16 vCPUs, summing to 32 min.", "BoltzTraP2, band interpolation and Boltzmann transport, 5 runs (20 atoms, 20 bands): from 7 s (70 irreducible k-points) to 81 s (2,757 irreducible k-points) on 4 vCPUs (AMD EPYC), summing to 2.2 min.", "BoltzTraP2, band interpolation and Boltzmann transport (20 atoms, 20 bands, 7,360 irreducible k-points): 3.1 min on 32 vCPUs (AMD EPYC).", "Together these used 10 vCPU-hours."]}}